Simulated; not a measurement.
{"formula": "GeRuS", "space_group": "Pmn2_1", "property": "Seebeck coefficient against doping and temperature", "of": {"carriers": "electrons"}, "method": {"name": "Boltzmann equation at a constant relaxation time, on HSE06's bands with spin–orbit coupling, as our own script fitted them to its levels and r²SCAN's", "program": "The DFT code and BoltzTraP2 26.3.1", "known_error": "In our tests on 16 doped crystals with gaps under 1 eV in r²SCAN, it missed 66 measured coefficients by 20 μV/K in the median, and nine in ten by under 70."}, "notes": ["BoltzTraP2 interpolated the bands from 256 k-points that symmetry leaves distinct, and misses further points near the edges by about 3 meV.", "Each mass is that of one parabolic band with as many electrons and the same conductivity or Seebeck coefficient.", "The values without an axis are for grains of all orientations side by side.", "While one sign of carrier conducts, the coefficient depends on how the relaxation time changes with energy, and not on its length. The second set of values has scattering in proportion to the density of states, which in doped crystals missed measurements by more, nearly always falling short, and sometimes had the wrong sign.", "Doping only moves the Fermi level in the static crystal's bands, which is crude at 10²¹ per cm³. Phonon drag and polarons are left out, and whether the crystal can be so doped or so heated isn't calculated."], "values": {"net_doping_per_cm3": [1e+18, 1e+19, 1e+20, 1e+21], "seebeck_coefficient_microvolt_per_K": {"300 K": [-522, -327, -156, -58], "600 K": [-638, -440, -252, -109], "900 K": [-703, -511, -318, -154]}, "seebeck_coefficient_with_scattering_by_density_of_states_microvolt_per_K": {"300 K": [-449, -254, -84, -30], "600 K": [-553, -356, -172, -51], "900 K": [-617, -422, -231, -78]}, "seebeck_coefficient_by_axis_microvolt_per_K": {"a": {"300 K": [-518, -322, -149, -60], "600 K": [-629, -431, -243, -111], "900 K": [-703, -508, -315, -159]}, "b": {"300 K": [-551, -355, -184, -64], "600 K": [-671, -473, -281, -114], "900 K": [-714, -529, -333, -150]}, "c": {"300 K": [-519, -324, -157, -52], "600 K": [-637, -440, -252, -103], "900 K": [-698, -508, -314, -148]}}, "conductivity_over_relaxation_time_1e18_per_ohm_m_s": {"300 K": [0.032, 0.31, 3.0, 23], "600 K": [0.027, 0.27, 2.6, 22], "900 K": [0.024, 0.24, 2.4, 21]}, "conductivity_over_relaxation_time_by_axis_1e18_per_ohm_m_s": {"a": {"300 K": [0.052, 0.52, 4.8, 32], "600 K": [0.042, 0.42, 4.0, 32], "900 K": [0.037, 0.37, 3.6, 31]}, "b": {"300 K": [0.01, 0.1, 1.1, 13], "600 K": [0.012, 0.12, 1.2, 13], "900 K": [0.012, 0.12, 1.2, 12]}, "c": {"300 K": [0.032, 0.32, 3.0, 24], "600 K": [0.028, 0.27, 2.7, 23], "900 K": [0.025, 0.24, 2.4, 21]}}, "undoped_seebeck_coefficient_microvolt_per_K": {"900 K": -201}, "undoped_seebeck_coefficient_with_scattering_by_density_of_states_microvolt_per_K": {"900 K": -443}, "undoped_seebeck_coefficient_by_axis_microvolt_per_K": {"a": {"900 K": -583}, "b": {"900 K": 202}, "c": {"900 K": -73}}, "undoped_conductivity_over_relaxation_time_1e18_per_ohm_m_s": {"900 K": 0.0027}, "undoped_conductivity_over_relaxation_time_by_axis_1e18_per_ohm_m_s": {"a": {"900 K": 0.0031}, "b": {"900 K": 0.002}, "c": {"900 K": 0.0031}}, "undoped_carriers_of_each_sign_per_cm3": {"900 K": 6.9e+16}, "fermi_level_above_the_conduction_band_bottom_eV": {"300 K": [-0.09, -0.03, 0.05, 0.22], "600 K": [-0.25, -0.12, 0.0, 0.2], "900 K": [-0.43, -0.25, -0.06, 0.17]}, "conductivity_mass_in_electron_masses": {"300 K": [0.89, 0.9, 0.95, 1.2], "600 K": [1.0, 1.0, 1.1, 1.3], "900 K": [1.2, 1.2, 1.2, 1.3]}, "seebeck_mass_in_electron_masses": {"300 K": [1.2, 1.3, 1.4, 2.0], "600 K": [1.5, 1.5, 1.6, 2.0], "900 K": [1.8, 1.8, 1.8, 2.1]}, "highest_power_factor_over_relaxation_time_1e10_W_per_m_K2_s": {"300 K": 7.7, "600 K": 27, "900 K": 51}, "doping_at_that_power_factor_per_cm3": {"300 K": 1e+21, "600 K": 1e+21, "900 K": 1e+21}, "seebeck_coefficient_at_that_power_factor_microvolt_per_K": {"300 K": -58, "600 K": -109, "900 K": -154}, "with_a_coefficient_of_at_least_100_microvolt_per_K": {"highest_power_factor_over_relaxation_time_1e10_W_per_m_K2_s": {"300 K": 7.6}, "doping_at_that_power_factor_per_cm3": {"300 K": 2e+20}, "seebeck_coefficient_at_that_power_factor_microvolt_per_K": {"300 K": -121}}, "gap_of_these_bands_eV": 1.34}, "structure": {"cell": {"a": 8.892, "b": 6.09, "c": 5.286}, "sites": [["Ge", "2a", 0, 0.1053, 0], ["Ge", "4b", 0.1599, 0.6051, 0.1683], ["Ru", "2a", 0, 0.7513, 0.811], ["Ru", "4b", 0.1678, 0.2412, 0.3454], ["S", "2a", 0, 0.3654, 0.657], ["S", "4b", 0.1737, 0.869, 0.5116]], "relaxed_in": "r²SCAN", "starting_structure": "a calculated one from the Alexandria database"}, "ground_state": {"method": "r²SCAN", "program": "dft", "energy_above_hull_meV_per_atom": 0, "magnetic_order": "none"}, "notes_on_the_results": {"notes": ["The bands are r²SCAN's, corrected by a fit to HSE06's own levels at 62 k-points. Near the edges the fit misses a point that is left out of it by about 21 meV, on average.", "The bands have a gap of 1.34 eV, against a gap of 0.70 eV in r²SCAN with spin–orbit coupling.", "Within 0.3 eV of their bottom, the conduction bands have minima at a point near k = (0.21, 0, 0) (2 valleys, in one spin–orbit branch), at a point near k = (0.21, 0.02, 0) (2 valleys, in one spin–orbit branch, 0.07 eV higher) and at Γ (one valley, 0.20 eV higher). Here k is in the reciprocal axes of the conventional cell. Near the valence band's top the fit misses one of HSE06's own levels by 78 meV. Valleys with a barrier of under 15 meV between them count as one. Where the coupling parts the spins, a valley that is named for a point may lie beside it.", "The undoped values hang on the gap, and the coefficient above all on the assumption that electrons and holes have the same relaxation time. At 900 K they hold only for a perfect crystal, since a real one's defects can outnumber so few carriers. At 300 and 600 K the gap is too wide for the sums to give them.", "The highest power factor is sought among the dopings of 10¹⁷ to 10²¹ per cm³ that give the coefficient the carriers' own sign, and leave the Fermi level within 0.5 eV of the gap. At 300, 600 and 900 K it is still rising at one of those limits. At 300 K its coefficient is under 100 μV/K in size, so the carriers' own conduction of heat would leave a poor thermoelectric.", "The remaining notes are on the crystal's structure and ground state.", "At its size, the gap in r²SCAN is typically 20 to 40% too narrow, by our tests, and can be under half the real one."]}, "run_times": {"this_property": ["r²SCAN+SOC single point with band energies, 9 runs (18 atoms, 72 k-points): from 24 s (bands at 8 k-points) to 63 s (bands at 51 k-points) on 16 vCPUs (AMD EPYC), summing to 6.5 min.", "Gaussian-process model of a hybrid's correction to the bands, 5 runs: 2 to 4 s each on 4 vCPUs (AMD EPYC), summing to 15 s.", "HSE06+SOC single point with band energies, 9 runs (18 atoms, 18 k-points, bands at 6 k-points, light settings): 86 s to 3.0 min each on 32 vCPUs, summing to 16 min.", "BoltzTraP2, band interpolation and Boltzmann transport (18 atoms, 32 bands, 256 irreducible k-points): 7 s on 4 vCPUs (AMD EPYC).", "BoltzTraP2, band interpolation and search for valleys (18 atoms, 32 bands, 256 irreducible k-points): 3 s on 4 vCPUs (AMD EPYC).", "Together these used 10 vCPU-hours."]}}